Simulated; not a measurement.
{"formula": "TiTaV2O6", "space_group": "P1", "property": "lattice thermal conductivity", "of": {"temperature_K": 300}, "method": {"name": "the phonons' Boltzmann equation with three-phonon, four-phonon and isotope scattering but none by spins, and wave-like tunnelling between branches, on forces from r²SCAN+U", "program": "The DFT code, phono3py 4.13 and FourPhonon 1.3, with our own scripts for the force constants", "known_error": "In our test of r²SCAN near 300 K on 44 crystals that are bonded in three dimensions, it lay typically 13% above single crystals' measured values and 50% above polycrystals', and one in ten was off by a factor of 2. None of those was a metal or a magnet, or held hydrogen."}, "notes": ["Ta and V are ordered here on sites with like surroundings, over which a real sample may mix them at random. The conductivity is the ordered model's. Scattering by disorder is left out, so the disordered alloy's may be several times lower, above all where it mixes unlike masses.", "The conductivity is a mean over directions, for the perfect lattice as it is at 0 K, whether or not that survives to this temperature.", "The force constants were fitted to the forces in 142 randomly displaced supercells, with Born charges found by perturbation theory with PBEsol+U, on the crystal as relaxed in that, with a U of 4 eV on Ti and 2.4 eV on V.", "The forces are those of the antiferromagnetic state that was calculated, at 0 K. Heat that the spins carry is left out, and so is their scattering of phonons. That scattering would lower the lattice's part, above all where the spins are disordered. In our test at 300 K, MnF₂, MnO and MnTe, and NiO and Fe₂O₃ with a U, came out at 0.7 to 1.4 times their measured conductivities, but Cr₂O₃ at 3.4 times.", "The strongest bonds set the cubic forces' share, which says little of a loosely held atom.", "The carriers' medians are weighted by the heat that each mode carries, and that of the free path needn't be the product of the other two. These medians follow whichever modes still carry the heat, so more scattering can raise them.", "Branches are counted from the lowest at each wavevector.", "The phonons' mesh has 1,089 wavevectors, and a listed mode's share of the heat is that of all its equivalent wavevectors together. The modes nearest Γ also stand for the longer waves that the mesh misses, so their shares, and those of the lowest frequencies, depend on the mesh.", "Tunnelling between branches is in the conductivity, and is left out of the shares of the heat and of the medians.", "An element's sites are numbered in the order in which the structure lists them.", "The heat capacity and the diffusivity too are the vibrations' alone.", "Wavevectors q are in the reciprocal axes of the conventional cell.", "The values leave out spin–orbit coupling.", "The remaining notes are on the crystal's structure and ground state.", "In our tests on oxides, the gap in r²SCAN with a U missed measured ones by 0.5 eV on average, and was about as often too wide as too narrow.", "r²SCAN+U can choose the wrong magnetic order, or give one to a crystal that really has none.", "With a U, an order of the d orbitals can distort a crystal far more than it really does."], "caution": "The crystal's structure or ground state is in some doubt; see the notes after the results.", "structure": {"cell": {"a": 5.17, "b": 5.182, "c": 5.594, "alpha": 89.44, "beta": 62.53, "gamma": 60.09}, "sites": [["Ti", "1a", 0, 0, 0], ["Ta", "1a", 0.9937, 0.4996, 0.4954], ["V", "1a", 0.3836, 0.3073, 0.9068], ["V", "1a", 0.388, 0.8087, 0.4067], ["O", "1a", 0.1645, 0.6049, 0.699], ["O", "1a", 0.171, 0.7216, 0.2022], ["O", "1a", 0.4913, 0.122, 0.2115], ["O", "1a", 0.5226, 0.8819, 0.6952], ["O", "1a", 0.8875, 0.3962, 0.2108], ["O", "1a", 0.8929, 0.2248, 0.7027]], "relaxed_in": "r²SCAN+U (U = 1.4 eV on Ti and 1 eV on V)", "starting_structure": "a calculated one from the Alexandria database"}, "values": {"conductivity_W_per_m_K": 12, "conductivity_by_axis_W_per_m_K": {"a": 11, "b": 12, "c": 13}, "principal_conductivities_W_per_m_K": [11, 12, 14], "isotopically_pure_conductivity_W_per_m_K": 12, "conductivity_in_100_nm_grains_W_per_m_K": 6.5, "conductivity_by_axis_within_one_100_nm_grain_W_per_m_K": {"a": 6.0, "b": 6.3, "c": 6.8}, "frequency_below_which_heat_is_carried_in_100_nm_grains_cm-1": {"50%": 87, "90%": 222}, "percent_of_heat_by_the_lowest_three_branches_in_100_nm_grains": 80, "lattice_thermal_diffusivity_mm2_per_s": 4.3, "isochoric_heat_capacity_MJ_per_m3_K": 2.88, "heat_carriers": {"median_free_path_nm": 85, "median_speed_km_per_s": 3.3, "median_lifetime_ps": 21, "percent_of_heat_capacity_that_carries_half_the_heat": 0.62}, "frequency_below_which_heat_is_carried_cm-1": {"50%": 63, "90%": 166}, "percent_of_heat_by_frequency_cm-1": {"0 to 25": 5, "25 to 50": 33, "50 to 75": 22, "75 to 100": 20, "100 to 125": 8, "125 to 150": 2, "150 to 175": 1, "175 to 200": 2, "200 to 225": 3, "over 225": 5}, "percent_of_heat_by_branch": {"1": 35, "2": 26, "3": 29, "4": 1, "5": 1, "6": 1, "7 to 30": 8}, "modes_that_carry_the_most_heat": [{"branch": 3, "at": "q = (0, 0, 1/9)", "equivalent_wavevectors": 2, "frequency_cm-1": 50, "speed_km_per_s": 6.2, "lifetime_ps": 94, "percent_of_heat": 3.9}, {"branch": 3, "at": "q = (0, 1/11, 0)", "equivalent_wavevectors": 2, "frequency_cm-1": 47, "speed_km_per_s": 6.5, "lifetime_ps": 72, "percent_of_heat": 3.0}, {"branch": 3, "at": "q = (1/11, 1/11, 0)", "equivalent_wavevectors": 2, "frequency_cm-1": 43, "speed_km_per_s": 6.0, "lifetime_ps": 81, "percent_of_heat": 2.9}, {"branch": 3, "at": "q = (1/11, 0, 1/9)", "equivalent_wavevectors": 2, "frequency_cm-1": 51, "speed_km_per_s": 6.5, "lifetime_ps": 47, "percent_of_heat": 2.1}, {"branch": 2, "at": "q = (1/11, 0, 0)", "equivalent_wavevectors": 2, "frequency_cm-1": 27, "speed_km_per_s": 3.4, "lifetime_ps": 170, "percent_of_heat": 1.8}, {"branch": 1, "at": "q = (1/11, 1/11, 1/9)", "equivalent_wavevectors": 2, "frequency_cm-1": 23, "speed_km_per_s": 2.9, "lifetime_ps": 200, "percent_of_heat": 1.5}, {"branch": 1, "at": "q = (0, 1/11, −1/9)", "equivalent_wavevectors": 2, "frequency_cm-1": 26, "speed_km_per_s": 3.0, "lifetime_ps": 180, "percent_of_heat": 1.5}, {"branch": 1, "at": "q = (1/11, 0, 0)", "equivalent_wavevectors": 2, "frequency_cm-1": 22, "speed_km_per_s": 2.8, "lifetime_ps": 170, "percent_of_heat": 1.3}], "heat_capacity_weighted_anharmonic_linewidth_percent_of_frequency": 1.3, "cubic_forces_at_classical_thermal_displacements_percent_of_harmonic": 18, "four_phonon_percent_of_heat_carrying_phonons_scattering": 3, "tunnelling_percent_of_conductivity": 2}, "ground_state": {"method": "r²SCAN+U", "program": "dft", "energy_above_hull_meV_per_atom": 22, "magnetic_order": "antiferromagnetic"}, "notes_on_the_results": {"notes": ["The direction of the lowest principal value lies 12° from a.", "The conductivity would be 3% higher without four-phonon scattering, and unchanged in the relaxation-time approximation.", "Our own correction for the longest sound waves, which phono3py's mesh samples poorly, gives 15% of the conductivity.", "The grains' walls are taken to scatter every phonon. The conductivity in grains includes 0.23 W/(m K) of tunnelling, which was calculated again with the walls' scattering added to the modes' widths. The values by axis within one grain include tunnelling.", "By the fitted force constants, the lowest optical mode at Γ is 172 cm⁻¹, with 44% of its kinetic energy on Ta, 36% on V (24% on V2 and 12% on V1) and 14% on O; and the lowest mode of the waves that double the cell, at q = (1/2, 1/2, 1/2), is 90 cm⁻¹, with 65% of its kinetic energy on Ta, 13% on O and 13% on V. A mode can be low because its atoms are heavy, so these shares needn't show which atom is held most loosely.", "A separate calculation of its harmonic spectrum, by frozen waves, found no imaginary mode at its own wavevectors.", "The remaining notes are on the crystal's structure and ground state.", "The crystal's relaxation began in space group R3 with 10 atoms in the primitive cell, and didn't keep that symmetry.", "The lowest calculated mixture of competing phases rests on the fitted energy of V, with which that metal's compounds are usually off by 0.1 eV for each of its atoms, and seldom by over 0.3. Alloys and other metal-rich compounds of V are left out in r²SCAN+U, and one of them might lower the mixture."]}, "run_times": {"this_property": ["Drawing of randomly displaced supercells: 5 s on 4 vCPUs (Intel Xeon).", "r²SCAN+U single point, 146 runs (spin-polarised): from 33 s (60 atoms, 12 k-points) to 5.0 min (100 atoms, 18 k-points) on 16 vCPUs, summing to 3.6 h.", "PBEsol+U single point, 4 runs (20 atoms, spin-polarised): from 12 s (24 k-points, light settings) to 57 s (48 k-points) on 4 vCPUs (Intel Xeon), summing to 2.0 min.", "PBEsol+U single point (20 atoms, 168 k-points, spin-polarised): 26 s on 16 vCPUs (AMD EPYC).", "PBEsol+U search for the lowest filling of the orbitals, 2 runs (20 atoms, 12 k-points, spin-polarised, light settings): 13 to 72 s each on 4 vCPUs (Intel Xeon).", "PBEsol+U relaxation (20 atoms, 48 k-points, spin-polarised, 6 steps): 27 s on 16 vCPUs (AMD EPYC).", "PBEsol+U single point with band energies, 2 runs (20 atoms, 168 k-points, spin-polarised): 20 s (bands at 22 k-points) and 51 s (bands at 134 k-points) on 16 vCPUs (AMD EPYC).", "PBEsol+U DFPT permittivity and Born charges with their ground state (20 atoms, 96 k-points, further k-points of its own for the field's response, spin-polarised): 2.8 min on 16 vCPUs (AMD EPYC).", "phono3py and FourPhonon, phonon Boltzmann transport with three-phonon scattering and randomly sampled four-phonon processes, after a fit of force constants to given forces (10 atoms, 1,089 three-phonon q-points): 19 min on 16 vCPUs (AMD EPYC).", "Together these used 63 vCPU-hours."]}}